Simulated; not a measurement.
{"formula": "Cr3Mn2Ga2", "space_group": "R-3m", "property": "electric field gradients and quadrupole couplings", "method": {"name": "r²SCAN", "program": "dft", "known_error": "In our tests on 74 crystals, none a known magnet or with a U, 83 quadrupole couplings lay typically 10% from the measured ones, but small ones can be far off, and in four salts with nearly degenerate d orbitals Fe's Mössbauer splittings were mostly 1.6 to 3 times too large."}, "notes": ["The gradients are for atoms at rest. Vzz is the tensor's principal value of largest size. A coupling is the size of eQVzz/h, for the isotope's tabulated quadrupole moment Q (Stone, IAEA, INDC(NDS)-0833, 2021). A site's number counts its element's sites in the structure's order.", "The gradients are those of the magnetic state, whose order, uneven filling of the orbitals or slight distortion can give a site a gradient or an asymmetry that the structure's symmetry forbids. Where it makes a site's atoms differ, the largest is given. An NQR line leaves out the hyperfine field of that order, which would split it.", "The remaining notes are on the crystal's structure and ground state.", "r²SCAN puts the magnetic metals Cr, Fe and Co too low in energy beside many of their compounds, so one that has been made can seem unstable, most of all where that element is among its competing phases.", "r²SCAN can give a metal moments that are too large, or that the real one lacks, and can choose the wrong order.", "r²SCAN's large moments on Cr made several metals' volumes over 5% too large in our tests."], "caution": "Some of these results are doubtful; see the notes after them.", "structure": {"cell": {"a": 4.302, "c": 18.549}, "sites": [["Cr", "3a", 0, 0, 0], ["Cr", "6c", 0, 0, 0.149], ["Mn", "6c", 0, 0, 0.2847], ["Ga", "6c", 0, 0, 0.4277]], "relaxed_in": "r²SCAN", "starting_structure": "a calculated one from the Alexandria database"}, "values": {"sites": {"Cr1": {"Vzz_1e21_V_per_m2": -0.09, "asymmetry": 0.0, "isotope": "53Cr", "quadrupole_coupling_size_MHz": 0.316, "highest_NQR_line_MHz": 0.158}, "Cr2": {"Vzz_1e21_V_per_m2": 1.22, "asymmetry": 0.0, "isotope": "53Cr", "quadrupole_coupling_size_MHz": 4.41, "highest_NQR_line_MHz": 2.21}, "Mn": {"Vzz_1e21_V_per_m2": -1.32, "asymmetry": 0.0, "isotope": "55Mn", "quadrupole_coupling_size_MHz": 10.5, "highest_NQR_line_MHz": 3.16}, "Ga": {"Vzz_1e21_V_per_m2": 3.09, "asymmetry": 0.0, "Vzz_axis": "along c (along its bonds to Ga and Mn)", "isotope": "69Ga", "quadrupole_coupling_size_MHz": 12.8, "highest_NQR_line_MHz": 6.39}}}, "ground_state": {"method": "r²SCAN", "program": "dft", "energy_above_hull_meV_per_atom": 44, "magnetic_order": "antiferromagnetic"}, "notes_on_the_results": {"notes": ["By Löwdin's projections, Ga's p orbital along the axis of Vzz holds 0.88 electrons, and the two across it 0.99 each on average. These counts move charge from anions to cations, so they compare only between sites with like neighbours, and to about 0.03 electron. In our tests an imbalance of under 0.2 electron followed the gradient poorly.", "At Cr1, Cr2 and Mn, a coarser mesh of k-points may change the gradient by up to a quarter, or by 0.04 × 10²¹ V/m² where it is small."]}, "run_times": {"this_property": ["r²SCAN single point with electric field gradients, 2 runs (14 atoms, spin-polarised): 23 s (578 k-points) and 30 s (1,024 k-points) on 16 vCPUs (AMD EPYC).", "r²SCAN single point (14 atoms, 578 k-points, spin-polarised): 29 s on 16 vCPUs (AMD EPYC).", "Together these used 22 vCPU-minutes."]}}